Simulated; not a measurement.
{"formula": "Ba2Cu(BO3)2", "space_group": "C2/m", "property": "electric field gradients and quadrupole couplings", "method": {"name": "r²SCAN+U (U = 3 eV on Cu)", "program": "dft", "known_error": "In our tests on 74 crystals, none a known magnet or with a U, 83 quadrupole couplings lay typically 10% from the measured ones, but small ones can be far off, and in four salts with nearly degenerate d orbitals Fe's Mössbauer splittings were mostly 1.6 to 3 times too large."}, "notes": ["The gradients are for atoms at rest. Vzz is the tensor's principal value of largest size. A coupling is the size of eQVzz/h, for the isotope's tabulated quadrupole moment Q (Stone, IAEA, INDC(NDS)-0833, 2021). A site's number counts its element's sites in the structure's order.", "The gradients are those of the magnetic state, whose order, uneven filling of the orbitals or slight distortion can give a site a gradient or an asymmetry that the structure's symmetry forbids. Where it makes a site's atoms differ, the largest is given. An NQR line leaves out the hyperfine field of that order, which would split it.", "The remaining notes are on the crystal's structure and ground state.", "In our tests on ten oxides and oxychlorides of divalent Cu, the gap in r²SCAN with a U missed measured ones by 0.4 eV on average, and was from 1.0 too narrow to 0.4 too wide.", "r²SCAN+U can choose the wrong magnetic order, or give one to a crystal that really has none."], "caution": "Some of these results are doubtful; see the notes after them.", "structure": {"cell": {"a": 10.636, "b": 5.053, "c": 6.175, "beta": 115.51}, "sites": [["Ba", "4i", 0.1949, 0, 0.6949], ["Cu", "2a", 0, 0, 0], ["B", "4i", 0.4796, 0, 0.2232], ["O", "4i", 0.3419, 0, 0.1706], ["O", "8j", 0.0543, 0.2646, 0.2551]], "relaxed_in": "r²SCAN+U (U = 3 eV on Cu)", "starting_structure": "a calculated one from the Open Quantum Materials Database"}, "values": {"sites": {"Ba": {"Vzz_1e21_V_per_m2": 11.1, "asymmetry": 0.12, "isotope": "137Ba", "quadrupole_coupling_size_MHz": 63.3, "highest_NQR_line_MHz": 31.7}, "Cu": {"Vzz_1e21_V_per_m2": -6.05, "asymmetry": 0.16, "Vzz_axis": "at 86° to its shortest bond (to O)", "isotope": "63Cu", "quadrupole_coupling_size_MHz": 32.2, "highest_NQR_line_MHz": 16.2}, "B": {"Vzz_1e21_V_per_m2": 2.72, "asymmetry": 0.22, "isotope": "11B", "quadrupole_coupling_size_MHz": 2.67, "highest_NQR_line_MHz": 1.34}, "O1": {"Vzz_1e21_V_per_m2": -6.06, "asymmetry": 0.51, "isotope": "17O", "quadrupole_coupling_size_MHz": 3.75, "highest_NQR_line_MHz": 1.08}, "O2": {"Vzz_1e21_V_per_m2": 6.61, "asymmetry": 0.96, "isotope": "17O", "quadrupole_coupling_size_MHz": 4.09, "highest_NQR_line_MHz": 1.09}}}, "ground_state": {"method": "r²SCAN+U", "program": "dft", "energy_above_hull_meV_per_atom": 7, "magnetic_order": "antiferromagnetic"}, "notes_on_the_results": {"notes": ["By Löwdin's projections, Cu's d orbitals hold 9.30 electrons, and dxy + dx²−y² − (dxz + dyz)/2 − dz² is −0.58, with z along the axis of Vzz. These counts move charge from anions to cations, so they compare only between sites with like neighbours, and to about 0.03 electron. A positive imbalance makes Vzz more positive, but uneven p orbitals, which aren't counted, often outweigh it.", "Where the asymmetry is near 1, Vzz's sign and axis say little.", "The remaining notes are on the crystal's structure and ground state.", "The crystal lies 7 meV per atom above another structure of this formula, one from the Materials Project in space group Pnma.", "The electrons with a U may settle in several states, and this is the lowest that a search found in this cell."]}, "run_times": {"this_property": ["r²SCAN+U single point with electric field gradients (22 atoms, 140 k-points, spin-polarised): 37 s on 16 vCPUs (AMD EPYC).", "r²SCAN+U single point (22 atoms, 140 k-points, spin-polarised): 55 s on 16 vCPUs (AMD EPYC).", "Together these used 25 vCPU-minutes."]}}